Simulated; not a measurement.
{"material": "amorphous SiO₂/largely crystalline HfO₂ with an oxide layer of 50% Gd and 50% Ge", "family": "dipole layers between amorphous silica and largely crystalline hafnia", "design": {"dopant": "Ge", "codopant": "Gd", "share": 50}, "added_cations_1e14_per_cm2": {"Gd": 3.63, "Ge": 3.63}, "method": "Learned potentials made this structure. NEP89 quenched the two films, and PET-MAD relaxed them, and then, with every mass set to 25 u, melted the middle of the stack at 5000 K, held it at 3200 K for 4.5 ps, cooled it to 1400 K in 9 ps and then to 100 K, and relaxed it. r²SCAN in VASP at 420 eV (PAW, Γ point, dipole correction) then relaxed it for up to 12 steps, towards 0.12 eV/Å. Atoms tagged 0 stayed where the potentials put them, and those tagged 2 moved as one body. A threshold shift is the vacuum step of a blank, which is the same stack with a layer of HfO₂, less this stack's. The learned potential is poor for open 4f shells, so it melted Y in place of Gd, and only the DFT relaxation tells the two apart. There Gd is trivalent, with its 4f electrons held in the core, so their levels are left out of the gap. Our DFT code has no PAW file of Eu, Gd or Yb with 4f in the core, so VASP calculated these cells. The undoped ones are our DFT code's.", "check_against_measurements": "This method missed its check: for six elements, differences between mean shifts were 0.32 V off, where 0.25 was allowed and predicting no change gives 0.44. That supports a large change's direction, and not its size. The other quantities are unchecked. Measured with Gd alone, in other stacks: about −0.35 V from a cap of unknown dose, though +0.11 V without the gate's silicon overlayer (Caraveo-Frescas et al., Applied Physics Letters, 2012). No measured shift was compared for Ge.", "limits": "There is no silicon channel, gate metal or fixed charge, and the layer was put at the interface by hand. The potentials have no explicit long-range electrostatics. PET-MAD's energies favour large dipoles more than r²SCAN's do, so it probably exaggerates differences between layers. The slab's free faces can set its gap. The melt's height is fixed by an assumed volume for each oxide, which the added thickness mostly repeats.", "note": "This is one small glass. Its step scatters from glass to glass by 0.6 to 1.2 V, depending on the layer, so only the mean of many is a prediction. A state's shares are of its weight inside VASP's PAW spheres, and another division would give other shares.", "zero_of_the_shifts": "The blank only adds HfO₂ to HfO₂, which should shift nothing, yet its vacuum step lies 0.26 ± 0.05 V from that of the stack with no layer, for an unknown cause. So the zero of these shifts is unsure by about that much, and those from the blank were mostly more negative than the measured ones.", "threshold_shift_of_all_cells_V": {"mean": -0.28, "standard_error": 0.069, "cells": 125, "mean_from_the_stack_with_no_layer": -0.024}, "r2SCAN": {"vacuum_step_hafnia_less_silica_eV": -0.014, "slab_gap_eV": 3.413, "highest_filled_state_shares": {"Si": 0.0, "O": 0.91, "Hf": 0.09, "Ge": 0.0, "Gd": 0.0}, "lowest_empty_state_shares": {"Si": 0.14, "O": 0.49, "Hf": 0.05, "Ge": 0.19, "Gd": 0.13}, "threshold_shift_V": -1.839, "largest_force_left_eV_per_angstrom": 0.404, "dopants": {"Gd": {"effective_coordination_number": 4.94, "oxygen_bond_angstrom": 2.257, "share_of_its_oxygens_on_Si": 0.39, "share_of_its_oxygens_on_Hf": 0.44}, "Ge": {"effective_coordination_number": 4.09, "oxygen_bond_angstrom": 1.783, "share_of_its_oxygens_on_Si": 0.27, "share_of_its_oxygens_on_Hf": 0.47}}, "Si_O_Si_bridges": 43, "oxygens_on_one_Si": 9, "O_O_bonds": 0}, "structure_from_the_learned_potentials": {"cell_angstrom": [10.5, 10.5, 29.0], "elements": "Si Si Si O O O O O Si O O O O O O O O O Si O Si O O O Si O O O O O Si O Si O O Si Si O Si Si Si O O O Si O O O Si O O Si O Si Si O O O O O O O O Si O O O Si Si O Si Si Hf O O Hf Hf O Hf O O O O O O Hf O Hf O Hf Hf O O Hf Hf O O O O Hf O O Hf O O O O Hf Hf Hf O Hf O O O O O Hf O O O O O Hf O Hf Hf O Hf O O O Hf O Hf O O O O O Hf O O O O O Ge Gd O Gd O O Ge O O O O O Ge O Gd Gd O Ge O O", "tags": "1010001100100101101101001010101101011000111101100110110100011001010110001221222122211212222212121222111211211122111121211121212211112222212111211111111111111111111111", "positions_angstrom": [[4.698, 8.218, 11.307], [5.356, 6.507, 5.79], [5.435, 1.783, 9.166], [4.18, 5.397, 5.629], [1.628, 4.806, 5.557], [1.114, 8.47, 7.724], [4.797, 2.979, 10.048], [5.892, 4.292, 12.154], [8.049, 5.33, 6.001], [6.78, 2.412, 8.454], [1.426, 10.042, 12.607], [6.089, 2.103, 5.938], [2.906, 4.525, 7.853], [5.32, 9.499, 12.149], [0.042, 10.028, 5.925], [0.674, 3.769, 17.807], [5.056, 7.013, 12.274], [6.75, 5.894, 5.196], [3.035, 5.581, 9.135], [7.668, 8.968, 14.175], [1.043, 8.726, 6.131], [5.321, 8.116, 9.786], [2.514, 9.02, 5.572], [9.442, 9.755, 8.258], [0.176, 2.387, 9.068], [4.476, 9.098, 7.476], [3.093, 8.51, 11.162], [7.927, 3.803, 6.51], [0.881, 0.818, 14.924], [8.487, 1.21, 6.707], [8.394, 3.831, 9.955], [5.854, 10.483, 15.97], [0.017, 8.71, 8.881], [0.058, 4.823, 12.31], [3.513, 2.834, 5.916], [0.436, 0.6, 13.407], [9.699, 3.453, 12.596], [0.571, 7.324, 5.471], [4.574, 1.642, 6.289], [4.758, 7.742, 8.31], [5.633, 0.602, 11.984], [9.123, 2.773, 8.931], [5.812, 0.714, 10.326], [7.108, 0.738, 12.74], [0.358, 5.767, 5.91], [1.147, 2.772, 10.164], [0.704, 9.166, 10.271], [5.62, 6.753, 7.372], [9.351, 6.058, 8.436], [1.781, 5.673, 10.198], [9.306, 5.112, 9.709], [4.083, 9.208, 5.895], [4.391, 5.396, 10.049], [1.429, 5.636, 11.815], [9.804, 0.37, 7.129], [9.619, 7.439, 9.197], [4.896, 7.964, 5.17], [0.142, 5.61, 7.531], [4.504, 1.344, 7.894], [9.547, 10.242, 13.202], [2.616, 5.0, 12.651], [0.369, 1.413, 7.834], [4.37, 0.25, 5.471], [5.502, 4.348, 10.547], [9.456, 5.36, 5.175], [0.99, 7.293, 12.243], [3.315, 7.041, 8.476], [1.573, 8.762, 11.586], [8.048, 0.002, 13.812], [8.207, 6.273, 7.322], [3.06, 4.377, 6.23], [7.349, 2.369, 6.918], [6.488, 7.431, 18.223], [9.9, 5.185, 23.773], [6.404, 7.992, 23.829], [8.159, 10.133, 19.765], [1.154, 9.143, 23.398], [9.902, 10.435, 23.774], [8.151, 3.892, 23.402], [4.082, 8.685, 14.918], [1.152, 7.673, 22.007], [1.151, 5.148, 21.815], [2.901, 5.185, 23.769], [8.161, 3.49, 18.229], [7.95, 0.9, 18.01], [2.902, 1.309, 22.299], [8.573, 3.757, 13.771], [8.154, 9.142, 23.402], [6.399, 2.742, 23.83], [6.401, 1.306, 22.304], [1.152, 3.893, 23.397], [8.15, 2.421, 22.016], [2.81, 0.952, 20.143], [2.903, 6.559, 22.299], [8.248, 5.07, 19.725], [4.661, 10.398, 21.816], [6.016, 6.817, 16.238], [2.903, 7.995, 23.824], [4.658, 5.149, 21.817], [4.653, 3.892, 23.4], [2.865, 3.896, 19.63], [2.826, 6.349, 20.157], [1.241, 10.243, 19.613], [8.153, 7.672, 22.013], [10.338, 9.088, 15.933], [6.559, 6.325, 20.079], [8.151, 5.146, 21.819], [2.872, 7.474, 18.444], [9.991, 7.76, 17.593], [4.682, 5.263, 16.414], [4.655, 7.673, 22.011], [9.9, 1.306, 22.302], [4.507, 8.858, 17.836], [9.966, 3.685, 20.061], [2.906, 9.008, 19.833], [5.192, 3.913, 17.801], [8.152, 10.396, 21.82], [6.364, 2.423, 18.622], [6.402, 5.183, 23.776], [9.875, 1.019, 20.108], [3.238, 4.134, 15.429], [4.693, 6.333, 18.394], [1.151, 10.398, 21.815], [9.869, 2.444, 18.511], [9.905, 7.994, 23.825], [4.578, 10.296, 19.645], [4.656, 9.143, 23.4], [1.15, 2.422, 22.008], [1.113, 4.908, 19.707], [6.505, 1.043, 20.224], [0.572, 0.804, 17.824], [9.891, 6.195, 20.252], [6.404, 6.556, 22.303], [4.653, 2.423, 22.01], [9.902, 6.558, 22.301], [6.403, 10.433, 23.778], [2.904, 10.435, 23.768], [8.322, 6.508, 18.172], [2.9, 2.745, 23.823], [6.465, 9.05, 19.534], [4.582, 4.814, 19.755], [4.913, 1.1, 18.251], [9.903, 2.744, 23.827], [7.917, 8.826, 17.214], [8.254, 0.77, 15.246], [1.408, 8.913, 17.822], [7.491, 10.4, 16.573], [1.36, 5.112, 16.241], [7.729, 6.371, 13.546], [5.828, 7.766, 14.14], [4.621, 1.617, 12.669], [0.127, 2.14, 12.887], [4.269, 9.71, 16.269], [2.862, 0.208, 16.43], [8.664, 3.161, 11.378], [9.776, 9.014, 19.305], [10.172, 6.512, 15.797], [6.935, 4.504, 9.82], [1.122, 10.305, 16.415], [5.786, 4.515, 14.667], [9.538, 7.673, 14.163], [4.007, 3.568, 13.482], [1.007, 6.399, 18.204], [7.108, 4.753, 13.53], [6.318, 3.74, 20.103], [3.011, 6.443, 16.592]]}, "structure_after_r2SCAN": {"cell_angstrom": [10.5, 10.5, 29.0], "elements": "Si Si Si O O O O O Si O O O O O O O O O Si O Si O O O Si O O O O O Si O Si O O Si Si O Si Si Si O O O Si O O O Si O O Si O Si Si O O O O O O O O Si O O O Si Si O Si Si Hf O O Hf Hf O Hf O O O O O O Hf O Hf O Hf Hf O O Hf Hf O O O O Hf O O Hf O O O O Hf Hf Hf O Hf O O O O O Hf O O O O O Hf O Hf Hf O Hf O O O Hf O Hf O O O O O Hf O O O O O Ge Gd O Gd O O Ge O O O O O Ge O Gd Gd O Ge O O", "tags": "1010001100100101101101001010101101011000111101100110110100011001010110001221222122211212222212121222111211211122111121211121212211112222212111211111111111111111111111", "positions_angstrom": [[4.679, 8.069, 11.261], [5.356, 6.507, 5.79], [5.439, 1.738, 9.152], [4.18, 5.397, 5.629], [1.628, 4.806, 5.557], [1.114, 8.47, 7.724], [4.797, 2.927, 10.025], [5.865, 4.114, 12.081], [8.049, 5.33, 6.001], [6.78, 2.412, 8.454], [1.453, 10.022, 12.548], [6.089, 2.103, 5.938], [2.906, 4.525, 7.853], [5.331, 9.322, 12.076], [0.042, 10.028, 5.925], [0.464, 3.247, 17.475], [4.999, 6.82, 12.167], [6.75, 5.894, 5.196], [3.012, 5.579, 9.123], [7.792, 8.727, 13.588], [1.043, 8.726, 6.131], [5.359, 8.048, 9.763], [2.514, 9.02, 5.572], [9.442, 9.755, 8.258], [0.187, 2.44, 9.024], [4.476, 9.098, 7.476], [3.086, 8.416, 11.094], [7.927, 3.803, 6.51], [0.663, 0.634, 14.821], [8.487, 1.21, 6.707], [8.388, 3.84, 9.918], [5.789, 9.681, 15.501], [0.017, 8.71, 8.881], [-0.043, 4.882, 12.307], [3.513, 2.834, 5.916], [0.402, 0.596, 13.257], [9.709, 3.411, 12.551], [0.571, 7.324, 5.471], [4.574, 1.642, 6.289], [4.758, 7.742, 8.31], [5.563, 0.417, 11.851], [9.149, 2.861, 8.834], [5.775, 0.581, 10.21], [6.999, 0.674, 12.588], [0.358, 5.767, 5.91], [1.138, 2.808, 10.145], [0.716, 9.161, 10.251], [5.62, 6.753, 7.372], [9.351, 6.058, 8.436], [1.734, 5.662, 10.144], [9.284, 5.145, 9.731], [4.083, 9.208, 5.895], [4.364, 5.336, 10.006], [1.385, 5.616, 11.759], [9.804, 0.37, 7.129], [9.613, 7.445, 9.188], [4.896, 7.964, 5.17], [0.142, 5.61, 7.531], [4.504, 1.344, 7.894], [9.5, 10.456, 12.769], [2.534, 4.918, 12.578], [0.369, 1.413, 7.834], [4.37, 0.25, 5.471], [5.493, 4.31, 10.504], [9.456, 5.36, 5.175], [0.968, 7.263, 12.164], [3.315, 7.041, 8.476], [1.592, 8.737, 11.552], [8.046, -0.177, 13.47], [8.207, 6.273, 7.322], [3.06, 4.377, 6.23], [7.349, 2.369, 6.918], [6.344, 6.878, 17.889], [9.715, 4.602, 23.386], [6.218, 7.409, 23.442], [8.009, 9.598, 19.419], [0.968, 8.56, 23.011], [9.717, 9.852, 23.388], [7.966, 3.309, 23.015], [3.813, 8.206, 14.637], [0.967, 7.09, 21.62], [0.965, 4.566, 21.428], [2.716, 4.602, 23.382], [7.961, 2.931, 17.881], [7.796, 0.342, 17.685], [2.717, 0.726, 21.912], [8.564, 3.54, 13.726], [7.969, 8.559, 23.015], [6.214, 2.159, 23.443], [6.216, 0.723, 21.917], [0.966, 3.31, 23.01], [7.964, 1.838, 21.629], [2.668, 0.392, 19.736], [2.718, 5.976, 21.912], [8.078, 4.522, 19.358], [4.475, 9.815, 21.43], [5.841, 6.328, 15.947], [2.718, 7.412, 23.438], [4.472, 4.566, 21.43], [4.467, 3.31, 23.012], [2.67, 3.349, 19.256], [2.64, 5.784, 19.787], [1.091, 9.686, 19.28], [7.967, 7.089, 21.626], [10.235, 8.679, 15.536], [6.391, 5.762, 19.707], [7.966, 4.563, 21.432], [2.688, 6.932, 18.101], [9.835, 7.244, 17.224], [4.51, 4.778, 16.148], [4.469, 7.09, 21.624], [9.714, 0.724, 21.915], [4.312, 8.326, 17.513], [9.777, 3.14, 19.708], [2.743, 8.457, 19.487], [4.993, 3.366, 17.482], [7.966, 9.814, 21.432], [6.188, 1.888, 18.265], [6.216, 4.6, 23.389], [9.672, 0.475, 19.767], [3.11, 3.647, 15.163], [4.526, 5.81, 18.073], [0.965, 9.815, 21.428], [9.686, 1.908, 18.18], [9.72, 7.411, 23.438], [4.417, 9.758, 19.249], [4.47, 8.56, 23.013], [0.964, 1.839, 21.621], [0.926, 4.365, 19.336], [6.274, 0.484, 19.838], [0.401, 0.289, 17.566], [9.707, 5.639, 19.874], [6.218, 5.973, 21.916], [4.467, 1.84, 21.623], [9.716, 5.975, 21.914], [6.217, 9.85, 23.391], [2.718, 9.852, 23.381], [8.164, 5.97, 17.822], [2.715, 2.162, 23.436], [6.34, 8.514, 19.107], [4.388, 4.252, 19.393], [4.853, 0.456, 17.754], [9.717, 2.161, 23.44], [7.825, 8.238, 16.732], [8.133, 0.387, 15.011], [1.232, 8.385, 17.485], [7.392, 9.868, 16.232], [1.172, 4.584, 15.885], [7.598, 6.076, 13.427], [5.841, 7.601, 14.033], [4.411, 1.32, 12.449], [0.289, 2.219, 12.846], [4.073, 9.24, 15.982], [2.697, -0.217, 16.172], [8.716, 3.106, 11.295], [9.58, 8.479, 18.931], [10.043, 6.084, 15.482], [6.923, 4.498, 9.779], [0.963, 9.885, 16.119], [5.7, 3.996, 14.55], [9.516, 7.247, 13.799], [3.87, 3.261, 13.224], [0.828, 5.874, 17.861], [7.025, 4.453, 13.512], [6.114, 3.171, 19.754], [2.839, 5.941, 16.272]]}, "run_times": ["melt and quench of 2 cells with the learned potential PET-MAD, 64 runs (166 atoms): 2,104 to 4,694 s each on 4 vCPUs (AMD EPYC, Intel Xeon).", "r²SCAN relaxation in VASP, 128 runs (166 atoms): 551 to 18,823 s each on 16 vCPUs (AMD EPYC, Intel Xeon).", "HSE06 single point in VASP, 4 runs (166 atoms): 1,430 to 2,333 s each on 16 vCPUs (AMD EPYC, Intel Xeon)."]}